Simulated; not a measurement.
{"material": "amorphous SiO₂/largely crystalline HfO₂ with an oxide layer of Pa", "family": "dipole layers between amorphous silica and largely crystalline hafnia", "design": {"dopant": "Pa", "codopant": null, "share": 50}, "added_cations_1e14_per_cm2": {"Pa": 7.26}, "method": "Learned potentials made this structure. NEP89 quenched the two films, and PET-MAD relaxed them, and then, with every mass set to 25 u, melted the middle of the stack at 5000 K, held it at 3200 K for 4.5 ps, cooled it to 1400 K in 9 ps and then to 100 K, and relaxed it. r²SCAN at 500 eV (PAW, Γ point, dipole correction) then relaxed it for up to 12 steps, towards 0.12 eV/Å. Atoms tagged 0 stayed where the potentials put them, and those tagged 2 moved as one body. The undoped stacks' and crystalline oxides' values were calculated beforehand in the DFT code, with the same PAW files. A threshold shift is the vacuum step of a blank, which is the same stack with a layer of HfO₂, less this stack's.", "check_against_measurements": "This method missed its check: for six elements, differences between mean shifts were 0.32 V off, where 0.25 was allowed and predicting no change gives 0.44. That supports a large change's direction, and not its size. The other quantities are unchecked. No measured shift was compared for Pa.", "limits": "There is no silicon channel, gate metal or fixed charge, and the layer was put at the interface by hand. The potentials have no explicit long-range electrostatics. PET-MAD's energies favour large dipoles more than r²SCAN's do, so it probably exaggerates differences between layers. The slab's free faces can set its gap. The melt's height is fixed by an assumed volume for each oxide, which the added thickness mostly repeats.", "note": "This is one small glass. Its step scatters from glass to glass by 0.6 to 1.2 V, depending on the layer, so only the mean of many is a prediction. A state's shares are as the DFT code divides it among the atoms, and another division would give other shares.", "zero_of_the_shifts": "The blank only adds HfO₂ to HfO₂, which should shift nothing, yet its vacuum step lies 0.26 ± 0.05 V from that of the stack with no layer, for an unknown cause. So the zero of these shifts is unsure by about that much, and those from the blank were mostly more negative than the measured ones.", "threshold_shift_of_all_cells_V": {"mean": -0.263, "standard_error": 0.056, "cells": 127, "mean_from_the_stack_with_no_layer": 0.001}, "r2SCAN": {"vacuum_step_hafnia_less_silica_eV": -1.343, "slab_gap_eV": 2.612, "highest_filled_state_shares": {"O": 0.68, "Si": 0.01, "Hf": 0.01, "Pa": 0.3}, "lowest_empty_state_shares": {"O": 0.1, "Si": 0.0, "Hf": 0.01, "Pa": 0.89}, "threshold_shift_V": 0.375, "largest_force_left_eV_per_angstrom": 0.155, "dopants": {"Pa": {"effective_coordination_number": 5.53, "oxygen_bond_angstrom": 2.179, "share_of_its_oxygens_on_Si": 0.26, "share_of_its_oxygens_on_Hf": 0.6}}, "Si_O_Si_bridges": 42, "oxygens_on_one_Si": 12, "O_O_bonds": 0}, "structure_from_the_learned_potentials": {"cell_angstrom": [10.5, 10.5, 30.0], "elements": "O O O Si O O Si O O Si Si Si O O Si Si O Si O Si O Si Si Si O O Si O Si O O O Si Si O O Si O O Si O O Si O O O O O O O O O O Si O Si Si O O Si O O O O O O O O Si O O O O Hf Hf O O O O O O O O Hf Hf O O Hf O O O Hf O O O O Hf Hf O O O O Hf O Hf O O O Hf O Hf Hf O O O O O Hf Hf Hf O O O Hf Hf O O Hf O Hf O O O Hf O Hf O O O O Hf O Hf O O Pa Pa O Pa O O O O O O O Pa O O Pa Pa Pa O Pa O O O O O O O O", "tags": "0110111100111100010000100000110111010111101111010000110011100111100010102121122122212112121111111122221112222122121112211221221112222211211222111111111111111111111111111111", "positions_angstrom": [[9.99, 1.163, 5.64], [6.898, 1.257, 11.147], [0.468, 6.527, 14.519], [6.334, 0.602, 7.43], [10.401, 8.081, 9.597], [6.536, 7.328, 12.314], [5.559, 6.69, 13.488], [1.56, 6.91, 11.662], [8.33, 4.993, 8.132], [7.31, 4.896, 9.396], [0.078, 1.604, 9.509], [3.65, 7.736, 9.502], [7.783, 9.11, 10.757], [0.696, 2.886, 10.336], [10.016, 8.405, 8.02], [2.273, 7.023, 7.25], [2.165, 5.665, 6.352], [7.715, 7.507, 11.185], [5.89, 4.426, 8.716], [10.462, 2.546, 6.429], [2.137, 4.033, 8.421], [7.879, 7.685, 6.206], [7.576, 5.926, 15.526], [8.198, 4.75, 6.515], [9.816, 9.944, 7.52], [5.176, 10.099, 6.878], [4.969, 8.501, 7.1], [7.59, 0.715, 6.411], [6.636, 2.778, 11.719], [7.32, 6.415, 10.019], [8.616, 7.689, 7.644], [5.048, 3.151, 11.781], [6.21, 2.429, 14.676], [0.15, 6.901, 10.74], [2.608, 6.528, 8.775], [7.444, 3.834, 10.681], [9.007, 10.452, 6.194], [1.094, 3.7, 12.994], [3.809, 6.101, 16.414], [7.726, 0.187, 10.244], [1.509, 9.695, 12.04], [3.49, 7.952, 6.655], [3.034, 6.117, 11.707], [9.269, 7.049, 11.634], [9.183, 0.936, 10.023], [2.009, 0.937, 14.038], [8.546, 9.016, 5.443], [7.096, 2.813, 13.325], [6.987, 0.029, 8.795], [0.841, 7.789, 7.299], [8.214, 6.169, 5.673], [1.482, 3.083, 6.068], [4.095, 6.929, 10.791], [1.346, 9.982, 13.62], [6.249, 7.796, 6.362], [5.566, 3.624, 7.317], [1.448, 4.271, 9.894], [9.958, 2.32, 14.984], [1.183, 0.436, 9.645], [2.477, 4.132, 6.836], [10.492, 2.224, 8.012], [6.54, 5.656, 14.263], [10.269, 9.794, 13.999], [2.91, 9.111, 9.897], [4.06, 6.013, 13.014], [5.664, 2.043, 7.63], [4.088, 3.887, 6.689], [4.992, 8.235, 8.688], [2.219, 10.332, 10.728], [6.736, 4.058, 6.269], [0.315, 5.454, 9.975], [9.41, 3.754, 6.085], [3.58, 0.365, 22.543], [8.873, 0.479, 20.403], [2.168, 5.622, 23.028], [10.154, 5.821, 20.198], [7.42, 0.416, 18.866], [8.788, 2.123, 24.508], [8.79, 9.119, 24.509], [4.862, 4.204, 18.428], [1.052, 0.372, 22.743], [6.304, 3.873, 22.743], [0.73, 9.123, 24.555], [6.406, 5.653, 18.934], [10.084, 0.371, 24.135], [2.314, 3.793, 18.967], [7.685, 2.115, 20.907], [2.168, 9.122, 23.029], [10.126, 9.041, 20.052], [8.789, 5.623, 24.51], [2.455, 2.098, 20.904], [8.844, 3.778, 20.373], [7.673, 9.22, 20.9], [2.48, 5.573, 20.948], [4.993, 5.638, 20.523], [2.214, 7.197, 19.061], [3.726, 7.31, 20.432], [3.753, 3.983, 20.405], [8.832, 7.366, 22.551], [3.538, 9.12, 24.502], [8.832, 0.367, 22.552], [0.73, 2.123, 24.556], [1.259, 8.987, 18.761], [2.398, 9.104, 20.793], [3.922, 4.158, 16.415], [6.304, 0.374, 22.743], [3.579, 3.869, 22.545], [1.051, 3.872, 22.74], [4.832, 7.372, 24.13], [1.234, 1.936, 17.032], [7.42, 9.123, 23.036], [2.166, 2.123, 23.028], [7.191, 10.109, 13.409], [5.978, 2.122, 24.557], [10.194, 2.149, 20.773], [2.177, 0.4, 18.978], [7.58, 7.427, 19.062], [4.831, 0.371, 24.129], [10.084, 3.871, 24.134], [1.076, 2.149, 19.287], [1.434, 4.808, 16.615], [1.053, 7.371, 22.742], [6.305, 7.373, 22.745], [4.449, 7.919, 16.648], [4.832, 3.872, 24.129], [5.978, 5.621, 24.557], [0.708, 9.927, 16.885], [6.327, 9.114, 19.188], [5.678, 3.629, 15.651], [7.418, 2.123, 23.035], [3.537, 2.12, 24.499], [3.539, 5.623, 24.5], [0.732, 5.621, 24.555], [10.084, 7.371, 24.134], [10.138, 3.675, 18.695], [8.949, 7.431, 20.476], [3.581, 7.368, 22.544], [4.895, 2.185, 20.229], [7.385, 3.753, 18.858], [8.829, 3.87, 22.552], [7.419, 5.623, 23.037], [5.978, 9.124, 24.556], [3.686, 0.295, 20.402], [7.684, 5.536, 20.822], [4.448, 10.0, 15.715], [6.81, 9.6, 15.118], [3.253, 2.541, 12.87], [4.044, 2.109, 17.148], [10.323, 8.243, 15.534], [4.988, 7.413, 18.673], [2.949, 3.574, 14.754], [2.929, 8.921, 17.429], [4.882, 0.142, 18.681], [5.233, 7.837, 14.606], [6.991, 1.466, 15.803], [9.97, 0.85, 18.685], [0.936, 5.494, 18.496], [0.09, 7.447, 17.653], [8.78, 9.874, 16.241], [5.916, 2.074, 18.353], [0.342, 4.38, 14.683], [2.796, 0.443, 16.341], [6.306, 8.902, 17.056], [9.679, 1.253, 16.607], [1.995, 8.992, 14.743], [8.85, 4.901, 15.486], [4.853, 1.691, 14.093], [2.64, 4.645, 11.026], [6.779, 5.902, 16.944], [3.144, 1.028, 11.317], [8.194, 7.457, 15.263], [4.934, 9.078, 20.67]]}, "structure_after_r2SCAN": {"cell_angstrom": [10.5, 10.5, 30.0], "elements": "O O O Si O O Si O O Si Si Si O O Si Si O Si O Si O Si Si Si O O Si O Si O O O Si Si O O Si O O Si O O Si O O O O O O O O O O Si O Si Si O O Si O O O O O O O O Si O O O O Hf Hf O O O O O O O O Hf Hf O O Hf O O O Hf O O O O Hf Hf O O O O Hf O Hf O O O Hf O Hf Hf O O O O O Hf Hf Hf O O O Hf Hf O O Hf O Hf O O O Hf O Hf O O O O Hf O Hf O O Pa Pa O Pa O O O O O O O Pa O O Pa Pa Pa O Pa O O O O O O O O", "tags": "0110111100111100010000100000110111010111101111010000110011100111100010102121122122212112121111111122221112222122121112211221221112222211211222111111111111111111111111111111", "positions_angstrom": [[9.99, 1.163, 5.64], [6.909, 1.244, 11.076], [0.503, 6.244, 14.223], [6.334, 0.602, 7.43], [10.408, 8.078, 9.585], [6.544, 7.307, 12.221], [5.588, 6.46, 13.267], [1.578, 6.883, 11.58], [8.33, 4.993, 8.132], [7.31, 4.896, 9.396], [0.078, 1.576, 9.473], [3.653, 7.716, 9.472], [7.82, 9.08, 10.684], [0.673, 2.854, 10.307], [10.016, 8.405, 8.02], [2.273, 7.023, 7.25], [2.165, 5.665, 6.352], [7.74, 7.498, 11.114], [5.89, 4.426, 8.716], [10.462, 2.546, 6.429], [2.137, 4.033, 8.421], [7.879, 7.685, 6.206], [7.652, 5.727, 15.163], [8.198, 4.75, 6.515], [9.816, 9.944, 7.52], [5.176, 10.099, 6.878], [4.969, 8.501, 7.1], [7.59, 0.715, 6.411], [6.674, 2.755, 11.646], [7.315, 6.416, 9.968], [8.616, 7.689, 7.644], [5.091, 3.13, 11.667], [6.229, 2.296, 14.553], [0.155, 6.88, 10.69], [2.608, 6.528, 8.775], [7.5, 3.833, 10.658], [9.007, 10.452, 6.194], [1.236, 3.364, 12.811], [3.833, 5.843, 16.325], [7.752, 0.161, 10.219], [1.281, 9.738, 11.815], [3.49, 7.952, 6.655], [3.028, 6.057, 11.612], [9.277, 7.026, 11.587], [9.218, 0.886, 10.022], [2.183, 0.71, 13.884], [8.546, 9.016, 5.443], [7.124, 2.741, 13.242], [6.987, 0.029, 8.795], [0.841, 7.789, 7.299], [8.214, 6.169, 5.673], [1.482, 3.083, 6.068], [4.103, 6.924, 10.769], [1.325, 9.894, 13.416], [6.249, 7.796, 6.362], [5.566, 3.624, 7.317], [1.408, 4.236, 9.859], [9.842, 2.253, 14.637], [1.215, 0.438, 9.456], [2.477, 4.132, 6.836], [10.492, 2.224, 8.012], [6.592, 5.38, 13.932], [10.314, 9.97, 14.035], [2.868, 9.064, 9.825], [4.08, 5.806, 12.87], [5.664, 2.043, 7.63], [4.088, 3.887, 6.689], [4.992, 8.235, 8.688], [2.172, 10.306, 10.578], [6.736, 4.058, 6.269], [0.286, 5.426, 9.937], [9.41, 3.754, 6.085], [3.643, 0.207, 22.065], [8.996, 0.337, 19.916], [2.231, 5.464, 22.55], [10.21, 5.674, 19.877], [7.544, 0.245, 18.402], [8.852, 1.966, 24.03], [8.853, 8.961, 24.031], [5.075, 3.965, 18.142], [1.116, 0.215, 22.265], [6.367, 3.716, 22.265], [0.794, 8.965, 24.077], [6.536, 5.49, 18.553], [10.147, 0.214, 23.657], [2.583, 3.602, 18.351], [7.762, 1.968, 20.404], [2.232, 8.964, 22.55], [10.219, 8.938, 19.651], [8.852, 5.466, 24.032], [2.52, 1.975, 20.403], [8.972, 3.636, 19.938], [7.761, 9.061, 20.437], [2.496, 5.327, 20.398], [5.063, 5.472, 20.143], [2.372, 7.112, 18.691], [3.886, 7.171, 20.017], [3.894, 3.764, 19.957], [8.895, 7.209, 22.073], [3.602, 8.962, 24.023], [8.895, 0.21, 22.074], [0.793, 1.965, 24.078], [1.362, 8.856, 18.394], [2.476, 9.001, 20.344], [3.76, 3.902, 16.366], [6.368, 0.217, 22.265], [3.642, 3.711, 22.067], [1.114, 3.714, 22.262], [4.895, 7.214, 23.652], [1.265, 1.776, 16.531], [7.483, 8.965, 22.558], [2.23, 1.965, 22.55], [7.456, 10.075, 13.218], [6.041, 1.964, 24.078], [10.293, 1.968, 20.313], [2.308, 0.257, 18.485], [7.704, 7.269, 18.604], [4.894, 0.213, 23.65], [10.147, 3.714, 23.656], [1.158, 1.991, 18.763], [1.46, 4.698, 16.352], [1.117, 7.214, 22.264], [6.368, 7.216, 22.267], [4.533, 7.652, 16.348], [4.895, 3.714, 23.651], [6.042, 5.464, 24.079], [0.825, 9.671, 16.496], [6.438, 8.968, 18.751], [5.689, 3.399, 15.624], [7.482, 1.965, 22.557], [3.6, 1.962, 24.021], [3.602, 5.466, 24.022], [0.795, 5.463, 24.077], [10.147, 7.213, 23.656], [10.378, 3.618, 18.39], [9.046, 7.316, 20.016], [3.644, 7.21, 22.066], [5.007, 1.979, 19.823], [7.594, 3.627, 18.386], [8.892, 3.713, 22.074], [7.482, 5.465, 22.559], [6.042, 8.966, 24.078], [3.809, 0.166, 19.937], [7.744, 5.385, 20.368], [4.55, 9.776, 15.285], [6.856, 9.362, 14.782], [3.301, 2.47, 12.689], [4.115, 1.851, 16.89], [10.403, 7.914, 15.222], [5.134, 7.231, 18.327], [2.957, 3.416, 14.597], [3.042, 8.756, 17.029], [5.032, -0.025, 18.268], [5.262, 7.552, 14.41], [7.042, 1.26, 15.609], [10.083, 0.726, 18.209], [1.131, 5.399, 18.309], [0.204, 7.256, 17.388], [8.829, 9.446, 15.994], [6.133, 1.932, 17.948], [0.462, 4.081, 14.542], [2.993, 0.243, 16.047], [6.356, 8.664, 16.679], [9.803, 0.794, 16.01], [1.875, 8.624, 14.264], [8.943, 4.747, 15.195], [4.88, 1.6, 13.914], [2.629, 4.599, 10.95], [6.833, 5.782, 16.558], [3.149, 0.934, 11.193], [8.267, 7.242, 14.81], [5.024, 8.926, 20.249]]}, "run_times": ["melt and quench of 2 cells with the learned potential PET-MAD, 64 runs (172 atoms): 2,159 to 5,336 s each on 4 vCPUs (AMD EPYC, Intel Xeon).", "r²SCAN relaxation, 128 runs (172 atoms): 265 to 5,356 s each on 16 vCPUs (AMD EPYC, Intel Xeon).", "HSE06 single point, 4 runs (172 atoms): 489 to 1,378 s each on 16 vCPUs (AMD EPYC, Intel Xeon)."]}